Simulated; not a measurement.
{"formula": "Rh3Sn", "space_group": "I4/mmm", "property": "plasma frequency and Fermi velocity", "method": {"name": "r²SCAN", "program": "The DFT code and BoltzTraP2 26.3.1", "known_error": "In our tests on 28 metals, its plasma frequencies missed the measured ones by 13% in the median and were mostly too high, most of all in the magnets Fe and FeSn, at 1.7 and 2.6 times the measured."}, "notes": ["BoltzTraP2 interpolated the bands from 2041 irreducible k-points. The sums over the Fermi surface are at 300 K, without spin–orbit coupling. The plasma frequency is Drude's, unscreened. All electrons are taken to have one mean free path λ, which isn't calculated. Correlations that make electrons heavier are left out.", "These are the figures of the magnetic order that is given, and can change much with that order.", "The remaining notes are on the crystal's structure and ground state.", "The magnetic orders were compared without spin–orbit coupling, which is strong on Rh, and can change which is lowest."], "caution": "The crystal's structure or ground state is in some doubt; see the notes after the results.", "structure": {"cell": {"a": 3.996, "c": 7.579}, "sites": [["Rh", "2a", 0, 0, 0], ["Rh", "4d", 0, 0.5, 0.25], ["Sn", "2b", 0, 0, 0.5]], "relaxed_in": "r²SCAN", "starting_structure": "a calculated one from the Materials Project"}, "values": {"plasma_frequency_eV": 3.68, "rms_fermi_velocity_1e5_m_per_s": 3.07, "resistivity_times_mean_free_path_1e-16_ohm_m2": 13.7, "lowest_plasma_frequency_eV": 3.43, "highest_plasma_frequency_eV": 3.8, "resistivity_times_mean_free_path_along_best_axis_1e-16_ohm_m2": 12.1, "resistivity_times_mean_free_path_along_worst_axis_1e-16_ohm_m2": 18.4, "spin_polarisation_of_current_percent": 53}, "ground_state": {"method": "r²SCAN", "program": "dft", "energy_above_hull_meV_per_atom": 21, "magnetic_order": "ferromagnetic"}, "notes_on_the_results": {"notes": ["The plasma frequency is 3.80 eV in the ab plane and 3.43 along c, with a root mean square of 3.68.", "The resistivity times λ is 12.1 × 10⁻¹⁶ Ω m² in the ab plane and 18.4 along c, with a harmonic mean of 13.7.", "The mean plasma frequency is 3.22 eV for the majority spin and 1.78 eV for the minority spin, which add in squares. In these sums the two spins have 0.65 and 0.18 states per eV and atom, with root-mean-square velocities of 3.05 and 3.17 × 10⁵ m/s. With one relaxation time, the current's spin polarisation is 53%, in favour of the majority spin.", "The remaining notes are on the crystal's structure and ground state.", "The crystal lies 21 meV per atom above another structure of this formula, one from our own calculations in space group I4/mmm too but with its atoms arranged differently.", "DFT often gives a metal weak moments that the real one lacks, so this one's may not be real."]}, "run_times": {"this_property": ["r²SCAN single point with band energies (4 atoms, 3,456 k-points, bands at 114 k-points, spin-polarised): 32 s on 4 vCPUs (AMD EPYC).", "r²SCAN single point with band energies, 7 runs (4 atoms, 3,456 k-points, spin-polarised): from 11 s (bands at 320 k-points) to 20 s (bands at 1,020 k-points) on 16 vCPUs (AMD EPYC), summing to 99 s.", "BoltzTraP2, band interpolation and Boltzmann transport, 4 runs (4 atoms, 11 bands): from 10 s (114 irreducible k-points) to 32 s (2,041 irreducible k-points) on 4 vCPUs (AMD EPYC), summing to 70 s.", "Together these used 33 vCPU-minutes."]}}